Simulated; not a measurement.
{"formula": "C13H13NOSe", "space_group": "P-1", "property": "electric field gradients and quadrupole couplings", "method": {"name": "r²SCAN+rVV10", "program": "dft", "known_error": "In our tests on 74 crystals, 83 quadrupole couplings of various elements lay typically 10% from the measured ones, and within 25% four times in five, though small ones can be far off."}, "notes": ["The gradients are for atoms at rest. Vzz is the tensor's principal value of largest size. A coupling is the size of eQVzz/h, for the isotope's tabulated quadrupole moment Q (Stone, IAEA, INDC(NDS)-0833, 2021). A site's number counts its element's sites in the structure's order.", "Our tests had no ²H, and no ¹⁴N in a molecule. Where water or a CH₃, NH₃ or NH₄ group turns, a measured coupling is an average, and can be far smaller.", "The remaining notes are on the crystal's structure and ground state.", "In a crystal of molecules, the gap in r²SCAN+rVV10 was typically 35 to 45% narrower than by G₀W₀ in our tests."], "structure": {"cell": {"a": 7.025, "b": 8.114, "c": 11.087, "alpha": 109.77, "beta": 95.26, "gamma": 107}, "sites": [["C", "2i", 0.0557, 0.291, 0.3476], ["C", "2i", 0.07, 0.7732, 0.4722], ["C", "2i", 0.1035, 0.7477, 0.5889], ["C", "2i", 0.1233, 0.2394, 0.5823], ["C", "2i", 0.1566, 0.2082, 0.707], ["C", "2i", 0.1654, 0.1756, 0.9525], ["C", "2i", 0.2153, 0.3637, 0.9467], ["C", "2i", 0.249, 0.3038, 0.4013], ["C", "2i", 0.2619, 0.5502, 0.82], ["C", "2i", 0.2649, 0.5245, 0.0586], ["C", "2i", 0.2825, 0.2774, 0.518], ["C", "2i", 0.3124, 0.7112, 0.9293], ["C", "2i", 0.3133, 0.7039, 0.0535], ["H", "2i", 0.0027, 0.0956, 0.9131], ["H", "2i", 0.0173, 0.1106, 0.7138], ["H", "2i", 0.0312, 0.3113, 0.2566], ["H", "2i", 0.1945, 0.8072, 0.4234], ["H", "2i", 0.2035, 0.19, 0.0537], ["H", "2i", 0.2557, 0.7618, 0.6315], ["H", "2i", 0.2505, 0.0967, 0.8947], ["H", "2i", 0.2793, 0.1515, 0.711], ["H", "2i", 0.258, 0.5502, 0.7225], ["H", "2i", 0.3024, 0.6394, 0.239], ["H", "2i", 0.3536, 0.8432, 0.917], ["H", "2i", 0.3725, 0.3326, 0.3511], ["H", "2i", 0.4327, 0.285, 0.5593], ["O", "2i", 0.2669, 0.5088, 0.1757], ["N", "2i", 0.212, 0.3812, 0.828], ["Se", "2i", 0.3736, 0.9107, 0.2097]], "relaxed_in": "r²SCAN+rVV10", "starting_structure": "a measured one from the Crystallography Open Database"}, "values": {"sites": {"C1": {"Vzz_1e21_V_per_m2": 3.2, "asymmetry": 0.02}, "C2": {"Vzz_1e21_V_per_m2": 2.97, "asymmetry": 0.14}, "C3": {"Vzz_1e21_V_per_m2": 3.02, "asymmetry": 0.16}, "C4": {"Vzz_1e21_V_per_m2": 2.28, "asymmetry": 0.65}, "C5": {"Vzz_1e21_V_per_m2": 4.08, "asymmetry": 0.25}, "C6": {"Vzz_1e21_V_per_m2": 1.37, "asymmetry": 0.34}, "C7": {"Vzz_1e21_V_per_m2": -2.3, "asymmetry": 0.04}, "C8": {"Vzz_1e21_V_per_m2": 3.1, "asymmetry": 0.11}, "C9": {"Vzz_1e21_V_per_m2": -2.93, "asymmetry": 0.32}, "C10": {"Vzz_1e21_V_per_m2": -2.75, "asymmetry": 0.17}, "C11": {"Vzz_1e21_V_per_m2": 2.81, "asymmetry": 0.24}, "C12": {"Vzz_1e21_V_per_m2": 2.31, "asymmetry": 0.15}, "C13": {"Vzz_1e21_V_per_m2": 2.64, "asymmetry": 0.69}, "H1": {"Vzz_1e21_V_per_m2": 2.65, "asymmetry": 0.03, "isotope": "2H", "quadrupole_coupling_size_MHz": 0.183, "highest_NQR_line_MHz": 0.139}, "H2": {"Vzz_1e21_V_per_m2": 2.61, "asymmetry": 0.07, "isotope": "2H", "quadrupole_coupling_size_MHz": 0.18, "highest_NQR_line_MHz": 0.138}, "H3": {"Vzz_1e21_V_per_m2": 2.85, "asymmetry": 0.05, "isotope": "2H", "quadrupole_coupling_size_MHz": 0.197, "highest_NQR_line_MHz": 0.151}, "H4": {"Vzz_1e21_V_per_m2": 2.79, "asymmetry": 0.06, "isotope": "2H", "quadrupole_coupling_size_MHz": 0.193, "highest_NQR_line_MHz": 0.147}, "H5": {"Vzz_1e21_V_per_m2": 2.8, "asymmetry": 0.04, "isotope": "2H", "quadrupole_coupling_size_MHz": 0.194, "highest_NQR_line_MHz": 0.147}, "H6": {"Vzz_1e21_V_per_m2": 2.87, "asymmetry": 0.07, "isotope": "2H", "quadrupole_coupling_size_MHz": 0.199, "highest_NQR_line_MHz": 0.153}, "H7": {"Vzz_1e21_V_per_m2": 2.71, "asymmetry": 0.05, "isotope": "2H", "quadrupole_coupling_size_MHz": 0.187, "highest_NQR_line_MHz": 0.143}, "H8": {"Vzz_1e21_V_per_m2": 2.53, "asymmetry": 0.06, "isotope": "2H", "quadrupole_coupling_size_MHz": 0.175, "highest_NQR_line_MHz": 0.134}, "H9": {"Vzz_1e21_V_per_m2": 2.85, "asymmetry": 0.11, "isotope": "2H", "quadrupole_coupling_size_MHz": 0.197, "highest_NQR_line_MHz": 0.153}, "H10": {"Vzz_1e21_V_per_m2": 3.1, "asymmetry": 0.18, "isotope": "2H", "quadrupole_coupling_size_MHz": 0.214, "highest_NQR_line_MHz": 0.17}, "H11": {"Vzz_1e21_V_per_m2": 2.83, "asymmetry": 0.07, "isotope": "2H", "quadrupole_coupling_size_MHz": 0.196, "highest_NQR_line_MHz": 0.15}, "H12": {"Vzz_1e21_V_per_m2": 2.89, "asymmetry": 0.06, "isotope": "2H", "quadrupole_coupling_size_MHz": 0.2, "highest_NQR_line_MHz": 0.153}, "H13": {"Vzz_1e21_V_per_m2": 2.87, "asymmetry": 0.07, "isotope": "2H", "quadrupole_coupling_size_MHz": 0.198, "highest_NQR_line_MHz": 0.152}, "O": {"Vzz_1e21_V_per_m2": 14.5, "asymmetry": 0.74, "isotope": "17O", "quadrupole_coupling_size_MHz": 8.96, "highest_NQR_line_MHz": 2.47}, "N": {"Vzz_1e21_V_per_m2": -3.84, "asymmetry": 0.15, "Vzz_axis": "at 90° to its shortest bond (to C)", "isotope": "14N", "quadrupole_coupling_size_MHz": 1.9, "highest_NQR_line_MHz": 1.5}, "Se": {"Vzz_1e21_V_per_m2": 46.1, "asymmetry": 0.36}}}, "ground_state": {"method": "r²SCAN+rVV10", "program": "dft", "energy_above_hull_meV_per_atom": 172, "magnetic_order": "none"}, "notes_on_the_results": {"notes": ["By Löwdin's projections, N's p orbital along the axis of Vzz holds 1.41 electrons, and the two across it 1.20 each on average. These counts move charge from anions to cations, so they compare only between sites with like neighbours, and to about 0.03 electron. In our tests such counts followed large changes of a gradient, but not always those of about 10%."]}, "run_times": {"this_property": ["r²SCAN+rVV10 single point with electric field gradients (58 atoms, 72 k-points): 22 s on 16 vCPUs (AMD EPYC).", "r²SCAN+rVV10 single point (58 atoms, 72 k-points): 42 s on 16 vCPUs (Intel Xeon).", "Together these used 17 vCPU-minutes."]}}